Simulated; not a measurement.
{"material": "amorphous SiO₂/largely crystalline HfO₂ with an oxide layer of 50% Ge and 50% Rb, at 3.6×10¹⁴ cations/cm²", "family": "thinner and thicker dipole layers between amorphous silica and largely crystalline hafnia", "design": {"dopant": "Rb", "codopant": "Ge", "share": 50, "cations": 4}, "added_cations_1e14_per_cm2": {"Ge": 1.81, "Rb": 1.81}, "method": "Learned potentials made this structure. NEP89 quenched the two films, and PET-MAD relaxed them, and then, with every mass set to 25 u, melted the middle of the stack at 5000 K, held it at 3200 K for 4.5 ps, cooled it to 1400 K in 9 ps and then to 100 K, and relaxed it. r²SCAN at 500 eV (PAW, Γ point, dipole correction) then relaxed it for up to 12 steps, towards 0.12 eV/Å. Atoms tagged 0 stayed where the potentials put them, and those tagged 2 moved as one body. The undoped stacks' and crystalline oxides' values were calculated beforehand in the DFT code, with the same PAW files. A threshold shift is the vacuum step of a blank, which is the same stack with a layer of HfO₂, less this stack's. The blank's layer has as many cations as this one. What HSE06 adds to the blank is taken from a blank with eight. No cell was tested for whether bonds still join the silica to the hafnia.", "check_against_measurements": "At this dose the method failed its check. With La, Al and Y, mean shifts from the blank were 0.165 V off, where predicting no shift gives 0.166, though the three came out in the measured order. From the stack with no layer, which wasn't the check's zero, they were 0.05 V off. The measured values were interpolated or scaled from other doses, and the other elements and quantities are unchecked at this one. No measured shift was compared for Ge. No measured shift was compared for Rb.", "limits": "There is no silicon channel, gate metal or fixed charge, and the layer was put at the interface by hand. The potentials have no explicit long-range electrostatics. PET-MAD's energies favour large dipoles more than r²SCAN's do, so it probably exaggerates differences between layers. The slab's free faces can set its gap. The melt's height is fixed by an assumed volume for each oxide, which the added thickness mostly repeats.", "note": "This is one small glass. Its step scatters from glass to glass by 0.6 to 1.2 V, depending on the layer, so only the mean of many is a prediction. A state's shares are as the DFT code divides it among the atoms, and another division would give other shares.", "zero_of_the_shifts": "The blank only adds HfO₂ to HfO₂, which should shift nothing, yet its vacuum step lies 0.21 ± 0.05 V from that of the stack with no layer, for an unknown cause. So the zero of these shifts is unsure by about that much, and those from the blank were mostly more negative than the measured ones.", "threshold_shift_of_all_cells_V": {"mean": -0.811, "standard_error": 0.086, "cells": 125, "mean_from_the_stack_with_no_layer": -0.596}, "r2SCAN": {"vacuum_step_hafnia_less_silica_eV": -1.387, "slab_gap_eV": 3.269, "highest_filled_state_shares": {"Si": 0.06, "O": 0.93, "Hf": 0.0, "Rb": 0.0, "Ge": 0.0}, "lowest_empty_state_shares": {"Si": 0.02, "O": 0.52, "Hf": 0.31, "Rb": 0.01, "Ge": 0.14}, "threshold_shift_V": -0.434, "largest_force_left_eV_per_angstrom": 0.109, "dopants": {"Ge": {"effective_coordination_number": 3.9, "oxygen_bond_angstrom": 1.768, "share_of_its_oxygens_on_Si": 0.57, "share_of_its_oxygens_on_Hf": 0.43}, "Rb": {"effective_coordination_number": 7.11, "oxygen_bond_angstrom": 3.093, "share_of_its_oxygens_on_Si": 0.81, "share_of_its_oxygens_on_Hf": 0.25}}, "Si_O_Si_bridges": 44, "oxygens_on_one_Si": 8, "O_O_bonds": 0}, "structure_from_the_learned_potentials": {"cell_angstrom": [10.5, 10.5, 28.0], "elements": "Si Si Si O O O O O Si O O O O O O O O O Si O Si O O O Si O O O O O Si O Si O O Si Si O Si Si Si O O O Si O O O Si O O Si O Si Si O O O O O O O O Si O O O Si Si O Si Si Hf O O Hf Hf O Hf O O O O O O Hf O Hf O Hf Hf O O Hf Hf O O O O Hf O O Hf O O O O Hf Hf Hf O Hf O O O O O Hf O O O O O Hf O Hf Hf O Hf O O O Hf O Hf O O O O O Hf O O O Rb Rb Ge O O O O O Ge", "tags": "101000110010010110110100101010110101100011110110011011010001100101011000122122212221121222221212122211121121112211112121112121221111222221211121111111111", "positions_angstrom": [[5.132, 9.424, 10.83], [5.356, 6.507, 5.946], [5.506, 1.575, 9.27], [4.18, 5.397, 5.785], [1.628, 4.806, 5.713], [1.114, 8.47, 7.88], [5.945, 9.387, 12.235], [5.61, 4.273, 12.202], [8.049, 5.33, 6.158], [6.78, 2.412, 8.611], [8.944, 1.151, 12.99], [6.089, 2.103, 6.094], [2.906, 4.525, 8.009], [4.687, 1.974, 12.96], [0.042, 10.028, 6.081], [8.974, 3.44, 11.77], [4.32, 5.226, 10.187], [6.75, 5.894, 5.353], [3.071, 5.576, 9.236], [4.75, 10.439, 14.521], [1.043, 8.726, 6.288], [5.428, 8.132, 9.877], [2.514, 9.02, 5.729], [9.442, 9.755, 8.414], [0.332, 1.666, 9.663], [4.476, 9.098, 7.632], [3.503, 9.673, 10.948], [7.927, 3.803, 6.666], [1.593, 9.781, 12.777], [8.487, 1.21, 6.863], [10.019, 4.227, 10.838], [1.509, 0.947, 10.565], [0.017, 8.71, 9.038], [0.296, 5.025, 12.019], [3.513, 2.834, 6.072], [1.918, 9.959, 11.175], [8.534, 1.893, 11.632], [0.571, 7.324, 5.627], [4.574, 1.642, 6.445], [4.758, 7.742, 8.466], [5.51, 2.722, 11.798], [9.359, 1.288, 10.348], [5.796, 0.145, 9.961], [6.932, 1.964, 11.611], [0.358, 5.767, 6.066], [0.507, 3.245, 9.998], [0.852, 9.048, 10.365], [5.62, 6.753, 7.529], [9.351, 6.058, 8.592], [1.771, 5.811, 10.193], [9.08, 5.017, 9.788], [4.083, 9.208, 6.051], [4.778, 2.502, 10.379], [1.702, 5.83, 11.826], [9.804, 0.37, 7.285], [9.624, 7.423, 9.4], [4.896, 7.964, 5.327], [0.142, 5.61, 7.687], [4.504, 1.344, 8.05], [6.41, 2.0, 15.078], [2.98, 5.01, 12.398], [0.369, 1.413, 7.99], [4.37, 0.25, 5.628], [4.51, 5.467, 11.82], [9.456, 5.36, 5.331], [1.496, 7.245, 12.53], [3.315, 7.041, 8.632], [1.455, 8.379, 13.706], [4.836, 1.553, 14.517], [8.207, 6.273, 7.478], [3.06, 4.377, 6.386], [7.349, 2.369, 7.075], [6.454, 7.606, 16.859], [9.905, 5.201, 22.617], [6.408, 8.008, 22.672], [8.221, 9.986, 18.518], [1.158, 9.159, 22.241], [9.907, 10.451, 22.618], [8.155, 3.909, 22.246], [1.286, 9.43, 16.639], [1.157, 7.689, 20.851], [1.155, 5.165, 20.659], [2.905, 5.202, 22.613], [2.617, 4.14, 17.979], [7.879, 6.113, 16.717], [2.907, 1.326, 21.143], [2.887, 9.127, 18.534], [8.158, 9.158, 22.246], [6.403, 2.759, 22.673], [6.406, 1.322, 21.148], [1.156, 3.909, 22.241], [8.154, 2.438, 20.859], [7.895, 3.328, 17.917], [2.907, 6.576, 21.143], [8.278, 5.246, 18.398], [4.665, 10.415, 20.66], [8.261, 8.677, 16.853], [2.907, 8.012, 22.668], [4.662, 5.166, 20.661], [4.657, 3.909, 22.243], [5.043, 3.479, 17.728], [2.905, 6.429, 19.064], [1.236, 10.409, 18.458], [8.157, 7.688, 20.857], [9.303, 2.257, 15.303], [8.123, 0.855, 17.007], [8.156, 5.162, 20.663], [3.004, 7.995, 16.692], [10.227, 8.193, 16.536], [3.15, 2.341, 17.288], [4.659, 7.69, 20.855], [9.904, 1.323, 21.145], [6.476, 8.904, 18.638], [10.24, 4.18, 17.787], [0.043, 8.279, 14.533], [6.386, 6.101, 18.892], [8.156, 10.413, 20.663], [6.438, 2.07, 17.337], [6.406, 5.199, 22.62], [9.885, 1.146, 18.978], [4.768, 8.92, 16.826], [4.51, 6.439, 16.879], [1.155, 10.415, 20.659], [9.73, 2.32, 17.298], [9.91, 8.011, 22.669], [4.727, 10.036, 18.554], [4.66, 9.159, 22.243], [1.154, 2.438, 20.852], [1.136, 5.472, 18.5], [4.719, 0.969, 17.148], [6.453, 0.998, 19.035], [1.158, 6.782, 16.96], [6.408, 6.573, 21.147], [4.657, 2.44, 20.853], [9.906, 6.574, 21.144], [6.407, 10.449, 22.622], [2.908, 10.452, 22.611], [1.2, 1.629, 17.105], [2.904, 2.762, 22.667], [6.252, 7.85, 14.844], [4.492, 5.268, 18.468], [2.946, 1.173, 19.003], [9.907, 2.761, 22.67], [9.846, 6.392, 19.038], [7.672, 6.503, 12.723], [1.353, 2.316, 13.501], [6.012, 9.332, 13.999], [10.093, 9.147, 18.49], [4.981, 6.849, 12.313], [7.555, 10.076, 14.504], [3.643, 2.313, 15.293], [2.683, 8.158, 14.737], [8.118, 1.2, 14.589]]}, "structure_after_r2SCAN": {"cell_angstrom": [10.5, 10.5, 28.0], "elements": "Si Si Si O O O O O Si O O O O O O O O O Si O Si O O O Si O O O O O Si O Si O O Si Si O Si Si Si O O O Si O O O Si O O Si O Si Si O O O O O O O O Si O O O Si Si O Si Si Hf O O Hf Hf O Hf O O O O O O Hf O Hf O Hf Hf O O Hf Hf O O O O Hf O O Hf O O O O Hf Hf Hf O Hf O O O O O Hf O O O O O Hf O Hf Hf O Hf O O O Hf O Hf O O O O O Hf O O O Rb Rb Ge O O O O O Ge", "tags": "101000110010010110110100101010110101100011110110011011010001100101011000122122212221121222221212122211121121112211112121112121221111222221211121111111111", "positions_angstrom": [[5.151, 9.433, 10.785], [5.356, 6.507, 5.946], [5.509, 1.585, 9.256], [4.18, 5.397, 5.785], [1.628, 4.806, 5.713], [1.114, 8.47, 7.88], [5.992, 9.378, 12.162], [5.563, 4.249, 12.222], [8.049, 5.33, 6.158], [6.78, 2.412, 8.611], [8.885, 1.008, 12.876], [6.089, 2.103, 6.094], [2.906, 4.525, 8.009], [4.7, 1.858, 12.83], [0.042, 10.028, 6.081], [9.064, 3.376, 11.791], [4.311, 5.233, 10.195], [6.75, 5.894, 5.353], [3.073, 5.573, 9.23], [4.738, 10.347, 14.414], [1.043, 8.726, 6.288], [5.449, 8.131, 9.856], [2.514, 9.02, 5.729], [9.442, 9.755, 8.414], [0.354, 1.681, 9.643], [4.476, 9.098, 7.632], [3.522, 9.68, 10.889], [7.927, 3.803, 6.666], [1.641, 9.813, 12.74], [8.487, 1.21, 6.863], [10.039, 4.221, 10.832], [1.533, 0.966, 10.542], [0.017, 8.71, 9.038], [0.291, 5.047, 12.011], [3.513, 2.834, 6.072], [1.946, 9.976, 11.133], [8.539, 1.863, 11.571], [0.571, 7.324, 5.627], [4.574, 1.642, 6.445], [4.758, 7.742, 8.466], [5.5, 2.721, 11.74], [9.373, 1.297, 10.282], [5.817, 0.159, 9.936], [6.95, 2.04, 11.508], [0.358, 5.767, 6.066], [0.536, 3.258, 9.983], [0.857, 9.069, 10.351], [5.62, 6.753, 7.529], [9.351, 6.058, 8.592], [1.758, 5.792, 10.162], [9.086, 5.004, 9.788], [4.083, 9.208, 6.051], [4.755, 2.529, 10.328], [1.697, 5.835, 11.789], [9.804, 0.37, 7.285], [9.632, 7.418, 9.4], [4.896, 7.964, 5.327], [0.142, 5.61, 7.687], [4.504, 1.344, 8.05], [6.414, 1.932, 14.92], [2.961, 5.014, 12.386], [0.369, 1.413, 7.99], [4.37, 0.25, 5.628], [4.494, 5.463, 11.83], [9.456, 5.36, 5.331], [1.535, 7.286, 12.414], [3.315, 7.041, 8.632], [1.501, 8.385, 13.616], [4.843, 1.455, 14.387], [8.207, 6.273, 7.478], [3.06, 4.377, 6.386], [7.349, 2.369, 7.075], [6.503, 7.523, 16.738], [9.955, 5.148, 22.407], [6.459, 7.955, 22.463], [8.264, 9.934, 18.323], [1.209, 9.106, 22.032], [9.957, 10.398, 22.408], [8.206, 3.855, 22.036], [1.321, 9.369, 16.481], [1.207, 7.636, 20.641], [1.206, 5.112, 20.449], [2.956, 5.148, 22.403], [2.67, 4.091, 17.806], [7.95, 6.038, 16.526], [2.957, 1.272, 20.933], [2.929, 9.085, 18.359], [8.209, 9.105, 22.036], [6.454, 2.705, 22.464], [6.456, 1.269, 20.938], [1.207, 3.856, 22.031], [8.205, 2.384, 20.65], [7.947, 3.256, 17.748], [2.958, 6.522, 20.933], [8.344, 5.172, 18.2], [4.716, 10.361, 20.45], [8.302, 8.598, 16.711], [2.958, 7.958, 22.458], [4.712, 5.112, 20.451], [4.708, 3.856, 22.034], [5.079, 3.417, 17.532], [2.953, 6.396, 18.844], [1.273, 10.368, 18.256], [8.208, 7.635, 20.647], [9.314, 2.214, 15.122], [8.16, 0.793, 16.782], [8.206, 5.109, 20.453], [3.056, 7.911, 16.569], [10.269, 8.111, 16.405], [3.197, 2.295, 17.109], [4.71, 7.636, 20.645], [9.955, 1.27, 20.936], [6.521, 8.851, 18.479], [10.279, 4.138, 17.582], [0.082, 8.252, 14.416], [6.439, 6.05, 18.682], [8.206, 10.36, 20.454], [6.478, 2.027, 17.15], [6.456, 5.146, 22.41], [9.911, 1.095, 18.77], [4.82, 8.843, 16.674], [4.559, 6.36, 16.696], [1.206, 10.361, 20.449], [9.775, 2.279, 17.098], [9.96, 7.957, 22.459], [4.774, 9.989, 18.36], [4.711, 9.106, 22.034], [1.205, 2.385, 20.642], [1.185, 5.412, 18.3], [4.768, 0.912, 16.95], [6.509, 0.941, 18.831], [1.214, 6.7, 16.757], [6.458, 6.519, 20.937], [4.708, 2.386, 20.644], [9.956, 6.521, 20.935], [6.458, 10.396, 22.412], [2.958, 10.398, 22.402], [1.241, 1.598, 16.916], [2.955, 2.708, 22.457], [6.27, 7.749, 14.73], [4.535, 5.201, 18.273], [3.001, 1.123, 18.804], [9.958, 2.707, 22.461], [9.901, 6.351, 18.824], [7.692, 6.303, 12.782], [1.324, 2.299, 13.437], [6.002, 9.236, 13.906], [10.141, 9.102, 18.32], [4.986, 6.837, 12.32], [7.533, 9.974, 14.442], [3.652, 2.258, 15.127], [2.731, 8.111, 14.625], [8.113, 1.095, 14.494]]}, "run_times": ["melt and quench of 2 cells with the learned potential PET-MAD, 64 runs (153 atoms): 1,929 to 5,661 s each on 4 vCPUs (AMD EPYC, Intel Xeon).", "r²SCAN relaxation, 128 runs (153 atoms): 96 to 841 s each on 16 vCPUs (AMD EPYC, Intel Xeon).", "HSE06 single point, 4 runs (153 atoms): 446 to 728 s each on 16 vCPUs (AMD EPYC, Intel Xeon)."]}